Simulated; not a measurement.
{"formula": "Y6FeBi2", "space_group": "P-62m", "property": "Bader charges", "method": {"name": "r²SCAN+rVV10, with Bader's analysis of the density", "program": "our DFT code", "known_error": "In our tests on over 100 crystals, our DFT code's and VASP's mean charges of an element differed by 0.01 e in the median, and by about 0.3 e at most, in perchlorates, where our DFT code's match a calculation with all the electrons."}, "notes": ["Sites are numbered by element in the order of the structure's list, and are given only where an element's atoms differ by 0.05 e or more.", "A Bader charge is not an oxidation state: in a salt it's usually smaller, and in an alloy it also counts how the atoms share the space.", "Our own script averages the atoms' charges, and gives any maximum of the density on a bond between two like atoms of a non-metal or metalloid to those atoms.", "The values leave out spin–orbit coupling.", "The remaining notes are on the crystal's structure and ground state.", "r²SCAN puts the magnetic metals Cr, Fe and Co too low in energy beside many of their compounds, so one that has been made can seem unstable, most of all where that element is among its competing phases.", "r²SCAN+rVV10 can give a metal moments that are too large, or that the real one lacks, and can choose the wrong order."], "caution": "Some of these results are doubtful; see the notes after them.", "values": {"mean_charges_e": null}, "structure": {"cell": {"a": 8.318, "c": 4.22}, "sites": [["Y", "3f", 0.4011, 0, 0], ["Y", "3g", 0.7647, 0, 0.5], ["Fe", "1a", 0, 0, 0], ["Bi", "2d", "1/3", "2/3", 0.5]], "relaxed_in": "r²SCAN+rVV10", "starting_structure": "a calculated one from the Materials Project"}, "ground_state": {"method": "r²SCAN+rVV10", "program": "our DFT code", "energy_above_hull_meV_per_atom": 15, "magnetic_order": "ferrimagnetic"}, "notes_on_the_results": {"notes": ["A run for this analysis departs from the ground state's: a moment differs by 0.25 μB. So one of the two isn't converged, or they are in different states. For that reason its figures, which follow, don't count as the crystal's values.", "Bader charges, in e, as each element's mean: Y +1.20, Fe −3.02 and Bi −2.10.", "Where an element's atoms differ, their charges by site are: Y1 +1.30 and Y2 +1.11.", "The atoms' regions have mean volumes, in Å³, of: Y 20.9, Fe 39.2 and Bi 44.2.", "The remaining notes are on the crystal's structure and ground state.", "A distortion to a lower symmetry shifts atoms by up to 0.06 Å, which is averaged out in the structure that is given."]}, "run_times": {"this_property": ["Our DFT code, r²SCAN+rVV10 single point with Bader charges (36 atoms, 144 k-points, spin-polarised): 33 min on 16 vCPUs (AMD EPYC)."]}}